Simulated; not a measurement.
{"formula": "U2OsAl3", "space_group": "P6_3/mmc", "property": "magnetic ground state among collinear orders", "method": {"name": "r²SCAN", "program": "dft", "known_error": "On compounds of Ce, Yb and the actinides in our tests, it told rightly whether a magnet has a net moment or is an antiferromagnet in 29 of 41, and gave moments to 30 of 43 that have no magnetic order."}, "notes": ["The moments are spins alone, and a site's is that within a sphere whose radius is about 0.4 of its atom's shortest bond.", "The values with spin–orbit coupling rest on a further run, with no atom moved and the spins started along c. All the others leave it out.", "The polarisation is averaged over about 0.1 eV.", "A partly filled 5f shell has several states in r²SCAN, and a calculation can end in one that is up to 0.1 eV per atom above the lowest, with another gap and another ranking of the magnetic orders. In our tests, r²SCAN's volumes for metals with moments on uranium ran from 4% too small to 7% too large.", "The moments on uranium are the spins alone, without the orbital moment, which opposes the spin and is usually as large or larger. The real moments on uranium, and their order, may be quite different, and in many such metals they vanish.", "The fillings of the 5f orbitals in these states weren't compared, so some of the difference between them may not be a coupling of the spins.", "DFT can miss strong correlation in the 5f bands of uranium, so the real states at the Fermi level may be quite different.", "r²SCAN can give a metal moments that are too large, or that the real one lacks, and can choose the wrong order."], "caution": "Some of these results are doubtful; see the notes after them.", "structure": {"cell": {"a": 5.438, "c": 8.829}, "sites": [["U", "4f", "1/3", "2/3", 0.0486], ["Os", "2a", 0, 0, 0], ["Al", "6h", 0.8377, 0.6754, 0.25]], "relaxed_in": "r²SCAN", "starting_structure": "a calculated one from the Materials Project"}, "values": {"magnetic_order": "ferromagnetic", "kind_of_order_is_decided_in_this_method": true, "net_moment_μB_per_formula_unit": 5.69, "magnetisation_T": 0.59, "site_moments_μB": {"U": 2.4, "Os": -0.13}, "spin_polarisation_at_fermi_level_percent": 73, "with_spin_orbit": {"sizes_of_spin_moments_μB": {"U": 2.22}, "net_spin_moment_μB_per_formula_unit": 5.35}, "without_it_on_the_same_k_points": {"sizes_of_spin_moments_μB": {"U": 2.4}, "net_spin_moment_μB_per_formula_unit": 5.68}, "list_of_orders": [{"order": "parallel spins", "energy_meV_per_magnetic_atom": 0}, {"order": "spins opposed in 2/3 of the U–U pairs at 3.25 Å, none at 3.56 Å and none at 6.34 Å", "energy_meV_per_magnetic_atom": 24}, {"order": "spins opposed in 1/3 of the U–U pairs at 3.25 Å, none at 3.56 Å and 2/3 at 6.34 Å", "energy_meV_per_magnetic_atom": 33}, {"order": "spins opposed in 1/3 of the U–U pairs at 3.25 Å, none at 3.56 Å and all at 6.34 Å", "energy_meV_per_magnetic_atom": 34}, {"order": "spins opposed in all of the U–U pairs at 3.25 Å, none at 3.56 Å and all at 6.34 Å", "energy_meV_per_magnetic_atom": 63}]}, "ground_state": {"method": "r²SCAN", "program": "dft", "energy_above_hull_meV_per_atom": 0}, "notes_on_the_results": {"notes": ["By their coarse meshes of k-points, the list's energies can be several meV off.", "This is the lowest state found from 11 collinear starts. The list's distances and energies, per U, are from rougher runs with fewer k-points, on the structure relaxed from parallel spins. With the two compared states relaxed and with the full k-points, the best other state lies 21 meV per U higher. The list leaves out further states, from +36 up."]}}